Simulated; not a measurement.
{"formula": "SrZn2(AsO4)2", "space_group": "P2_1/c", "property": "effective masses", "method": {"name": "r²SCAN without spin–orbit coupling or phonons, as the bare bands' conductivity masses, averaged over each edge's carriers at 300 K", "program": "The DFT code and BoltzTraP2 26.3.1", "known_error": "We have no test on bands as narrow as its holes', whose masses depend strongly on the functional, and whose real carriers often hop as small polarons, while in our tests the electrons' masses of 12 semiconductors were 8% off HSE06's."}, "notes": ["A carrier's mass is the harmonic mean over directions.", "The distance to the next band is the least at one k-point, among the states within 0.1 eV of the edge.", "Values are capped at 50 mₑ. A heavier mass is only rough, and the interpolation's noise can make it far too light.", "Coordinates of k are in the reciprocal axes of the conventional cell.", "The remaining notes are on the crystal's structure and ground state.", "The gap in r²SCAN is typically 20 to 30% too narrow, by our tests."], "structure": {"cell": {"a": 8.597, "b": 9.753, "c": 9.278, "beta": 92.06}, "sites": [["Sr", "4e", 0.2487, 0.0834, 0.1149], ["Zn", "4e", 0.0769, 0.6851, 0.0485], ["Zn", "4e", 0.4276, 0.0735, 0.7217], ["As", "4e", 0.0595, 0.0827, 0.7512], ["As", "4e", 0.4503, 0.7033, 0.062], ["O", "4e", 0.0195, 0.0647, 0.312], ["O", "4e", 0.0607, 0.6255, 0.6151], ["O", "4e", 0.0693, 0.2002, 0.6189], ["O", "4e", 0.2382, 0.0664, 0.8324], ["O", "4e", 0.2832, 0.6322, 0.0002], ["O", "4e", 0.4164, 0.2056, 0.5677], ["O", "4e", 0.4283, 0.6331, 0.6186], ["O", "4e", 0.4746, 0.1037, 0.3025]], "relaxed_in": "r²SCAN", "starting_structure": "a measured one from the Crystallography Open Database"}, "values": {"electron_mass_mₑ": 0.44, "electron_masses_by_direction_mₑ": {"along b": 0.43, "along [10−1]": 0.44, "at 4° from [101]": 0.45}, "electron_density_of_states_mass_mₑ": 0.43, "effective_density_of_conduction_states_at_300_K_per_cm3": 7.2e+18, "conduction_bottom_at": "Γ", "distance_to_the_next_conduction_band_eV": 1.59, "hole_mass_mₑ": 15, "hole_masses_by_direction_mₑ": {"at 2° from c": 6.5, "along b": 37, "at 2° from the normal to the bc plane": "over 50"}, "hole_density_of_states_mass_mₑ": 15, "effective_density_of_valence_states_at_300_K_per_cm3": 1.5e+21, "valence_top_at": "zone-boundary point k = (0.5, 0, 0)", "distance_to_the_next_valence_band_eV": 0.0}, "ground_state": {"method": "r²SCAN", "program": "dft", "energy_above_hull_meV_per_atom": 0, "magnetic_order": "none"}, "notes_on_the_results": {"notes": ["The valence band comes within 0.02 eV of its top at Γ too.", "Holes, whose edge lies at the zone-boundary point k = (0.5, 0, 0): 6.46 mₑ at 2° from c, 37.4 along b and 51 at 2° from the normal to the bc plane, with a harmonic mean of 14.9. Their band comes within 0.02 eV of that edge at Γ, where the gap counts as direct. Their density-of-states mass, with all bands and valleys, is 15.0 mₑ. At the edge's own wavevector, the next band lies 0.07 eV lower. Among the states within 0.1 eV of the edge, that vertical distance falls to zero."]}, "run_times": {"this_property": ["r²SCAN single point with band energies, 6 runs (52 atoms, 16 k-points): from 35 s (bands at 35 k-points) to 2.7 min (bands at 320 k-points) on 16 vCPUs (AMD EPYC), summing to 9.7 min.", "BoltzTraP2, band interpolation and Boltzmann transport (52 atoms, 16 bands, 366 irreducible k-points): 12 s on 4 vCPUs (Intel Xeon).", "Together these used 2.6 vCPU-hours."]}}